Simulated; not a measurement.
{"formula": "HfCu4Al", "space_group": "F-43m", "property": "relaxed structure and formation energy", "method": {"name": "r²SCAN", "program": "dft", "known_error": "On alloys and other crystals with few anions or none in our tests, it missed measured formation enthalpies by 0.05 eV per atom and volumes by 1.5% on average. Its competing phases and elements may have used any of our builds. Put on one zero, their energies agreed within 0.13 meV per atom in nine of ten, but about one magnetic run in fifty ended in another state."}, "notes": ["A learned potential took the relaxation's first steps, and DFT finished it. No distortion of lower symmetry was looked for, except any that an order of spins or orbitals brings, so the crystal may be unstable against one.", "The values with spin–orbit coupling rest on a further run, with no atom moved. All the others leave it out.", "The hull is built from a list of measured and predicted phases of these elements, in the same method. Most of those were relaxed by a learned potential and then loosely by DFT, which in a few left the potential's cell as it was.", "In our tests the cohesive energies of 22 transition metals missed by 0.4 eV per atom on average, and a compound carries its elements' errors in proportion.", "The states at the Fermi level are averaged over about 0.1 eV.", "The formation energy is relative to hcp Hf, fcc Cu and fcc Al.", "Our list of phases has no other structure of this formula, so none was compared."], "structure": {"cell": {"a": 6.882}, "sites": [["Hf", "4a", 0, 0, 0], ["Cu", "16e", 0.6248, 0.6248, 0.6248], ["Al", "4c", 0.25, 0.25, 0.25]], "relaxed_in": "r²SCAN", "before_relaxation": {"source": "a calculated one from the Alexandria database", "space_group": "F-43m", "cell": {"a": 6.949}, "sites": [["Hf", "4a", 0, 0, 0], ["Cu", "16e", 0.6249, 0.6249, 0.6249], ["Al", "4c", 0.25, 0.25, 0.25]]}}, "values": {"formation_energy_eV_per_atom": -0.197, "energy_above_hull_meV_per_atom": 73, "cohesive_energy_eV_per_atom": 4.45, "band_gap_eV": 0.0, "states_at_fermi_level_per_eV_per_atom": 0.43, "unenhanced_sommerfeld_coefficient_mJ_per_K2_per_mol_of_atoms": 1.02, "density_g_per_cm3": 9.37, "volume_Å3_per_atom": 13.58, "magnetic_order": "none", "formation_energy_with_spin_orbit_eV_per_atom": -0.197, "band_gap_with_spin_orbit_eV": 0.0, "states_at_fermi_level_with_spin_orbit_per_eV_per_atom": 0.43, "dimensions_of_bonding": 3, "is_polar": false, "nearest_neighbours_Å": {"Cu–Cu": 2.43, "Cu–Al": 2.85, "Hf–Cu": 2.85}, "neighbours": {"Hf": "12 Cu at 2.85 Å and 4 Al at 2.98 Å", "Cu": "6 Cu (3 at 2.43 and 3 at 2.44 Å), 3 Al at 2.85 Å and 3 Hf at 2.85 Å [icosahedron]", "Al": "12 Cu at 2.85 Å and 4 Hf at 2.98 Å"}, "lowest_mixture_of_other_formulas": [{"formula": "Hf6Cu16Al7", "space_group": "Fm-3m", "share_of_atoms": 0.691, "formation_energy_eV_per_atom": -0.364, "structure_is_by_analogy": true}, {"formula": "Cu", "share_of_atoms": 0.167}, {"formula": "HfCu5", "space_group": "F-43m", "share_of_atoms": 0.143, "formation_energy_eV_per_atom": -0.133, "structure_is_by_analogy": true}], "energy_above_that_mixture_meV_per_atom": 73}, "notes_on_the_results": {"notes": ["No lower state came from starting with parallel or opposed spins."]}, "run_times": {"relaxation_and_ground_state": ["The learned potential PET-MAD, first guess at the structure, which DFT may not use (6 atoms): 14 s on 4 vCPUs (AMD EPYC).", "r²SCAN single point, 10 runs: from 5 s (6 atoms, 8×8×8 k-mesh, light settings) to 53 s (12 atoms, 256 k-points, spin-polarised, light settings) on 4 vCPUs, summing to 2.4 min.", "r²SCAN relaxation (6 atoms, 8×8×8 k-mesh, 4 steps): 13 s on 4 vCPUs (Intel Xeon).", "r²SCAN single point with band energies (6 atoms, 8×8×8 k-mesh, bands at 108 k-points): 30 s on 4 vCPUs (Intel Xeon).", "r²SCAN single point with density of states (6 atoms, 6×6×6 k-mesh, 12×12×12 k-mesh for the density of states): 6 s on 4 vCPUs (AMD EPYC).", "r²SCAN+SOC single point with density of states (6 atoms, 6×6×6 k-mesh, 12×12×12 k-mesh for the density of states): 11 s on 16 vCPUs (Intel Xeon).", "Together these used 17 vCPU-minutes."]}}